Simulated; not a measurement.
{"formula": "WSe2", "space_group": "P6_3/mmc", "property": "the gap, split-off energies, and Rashba and valley splittings of an insulator", "method": {"name": "a study of the band edges with spin–orbit coupling, starting from the crystal as relaxed in r²SCAN+rVV10", "program": "dft", "settings": {"functional": "r2SCAN"}, "run_in": "r²SCAN with spin–orbit coupling", "as_run": ["The DFT code calculated the crystal again in r²SCAN with spin–orbit coupling, self-consistently and with no atom moved."], "in_general": "The DFT code finds the band edges self-consistently with spin–orbit coupling, on the ground state's structure. A Rashba or other linear coefficient is half the slope at which the spins' branches part, from where time reversal joins them. In r²SCAN, split-off energies lie typically 5% under the measurements in Carrier and Wei (arXiv:cond-mat/0403409). One giant Rashba splitting matches Sakano's photoemission (arXiv:1205.3005). The gaps are too narrow. The DFT code gives the levels and spins. Our own scripts take their differences and slopes, and take the crystal field out of a split-off energy by Hopfield's model."}, "notes": ["The DFT code calculated the crystal again in r²SCAN with spin–orbit coupling, self-consistently and with no atom moved.", "The crystal has an inversion, which with time reversal keeps every level twofold, so no band's spins are split."], "values": {"band_gap_with_spin–orbit_coupling_in_r²SCAN_in_eV": 1.07, "split-off_energy_of_the_valence_edge_in_r²SCAN_in_eV": null, "spin_splitting_at_the_valence_edge_in_r²SCAN_in_meV": 0, "linear_coefficient_of_the_valence_edge's_spin_splitting_in_r²SCAN_in_eV_Å": 0, "share_of_Rashba's_pattern_in_the_valence_edge's_spins_in_r²SCAN_in_%": 0, "share_of_the_valence_edge's_spins_on_one_axis_in_r²SCAN_in_%": null, "overall_share_of_the_valence_edge's_spins_on_one_axis_in_r²SCAN_in_%": null, "split-off_energy_of_the_conduction_edge_in_r²SCAN_in_eV": null, "spin_splitting_at_the_conduction_edge_in_r²SCAN_in_meV": 0, "linear_coefficient_of_the_conduction_edge's_spin_splitting_in_r²SCAN_in_eV_Å": 0, "share_of_Rashba's_pattern_in_the_conduction_edge's_spins_in_r²SCAN_in_%": 0, "share_of_the_conduction_edge's_spins_on_one_axis_in_r²SCAN_in_%": null, "overall_share_of_the_conduction_edge's_spins_on_one_axis_in_r²SCAN_in_%": null, "valley_splitting_of_the_valence_edge_in_r²SCAN_in_meV": 0}, "structure": {"cell": {"a": 3.3, "c": 13.149}, "sites": [["W", "2c", "1/3", "2/3", 0.25], ["Se", "4f", "1/3", "2/3", 0.6233]], "relaxed_in": "r²SCAN+rVV10", "starting_structure": "a measured one from the Crystallography Open Database"}, "notes_on_the_results": {"notes": ["Band gap with the coupling: 1.07 eV, indirect, from Γ to a point near k = (0.18, 0.18, 0), against 1.14 eV without it. Here k is in the reciprocal axes of the conventional cell.", "Without the coupling, neither edge is a threefold level that lies clear of the other bands, so no split-off energy is given."]}, "run_times": {"this_calculation": ["r²SCAN single point, 2 runs (6 atoms): 4 s (363 k-points) and 6 s (98 k-points) on 4 vCPUs.", "r²SCAN single point with band energies, 2 runs (6 atoms, 98 k-points): 4 s (bands at 27 k-points) and 9 s (bands at 70 k-points) on 4 vCPUs.", "r²SCAN+SOC single point with band energies (6 atoms, 98 k-points, with a search for the band edges over many further k-points): 13 s on 16 vCPUs (Intel Xeon).", "Together these used 5.0 vCPU-minutes."]}}